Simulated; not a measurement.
{"formula": "Sr2MnO4", "space_group": "I4/mmm", "property": "magnetocrystalline anisotropy and orbital moments", "method": {"name": "r²SCAN with spin–orbit coupling, in the projected form, by second variation", "program": "dft", "known_error": "On insulators with first-row d³ or high-spin d⁵ ions in our tests, it missed the measured anisotropy by up to 0.35 meV per magnetic atom. On eight of those in the DFT code, second variation missed by up to 0.13 meV, which was half of that crystal's measured value, and gave the wrong sign for one with a tiny anisotropy. r²SCAN has no unique form for spins that can tilt. On 60 random magnets with small cells, in the DFT code but with older PAW data and coarser k-meshes, the spin–orbit part in its multicollinear form, which we trust less, differed from the projected form's by a median of 21%, and had the other sign for 6. In the projected form, second variation came within 10% of self-consistent runs for 56 of the 58 of those that had both."}, "notes": ["In the calculated order, spins are opposed in all of the Mn–Mn pairs at 3.79 Å and in none at 5.36 Å. The real crystal's pattern can be another.", "Spin–orbit coupling is added to the collinear state by second variation. In r²SCAN the spin moments within atomic spheres are Mn ±2.43 μB. This calculation leaves out the U, so its moments and gap differ from the ground state's. Without spin–orbit coupling, and on a rough k-mesh, the gap is about 1.2 eV.", "The anisotropy is for 0 K, and includes the dipolar energy. We haven't tested the orbital moments against measurements.", "The remaining notes are on the crystal's structure and ground state.", "In our tests on oxides, the gap in r²SCAN with a U missed measured ones by 0.5 eV on average, and was about as often too wide as too narrow.", "r²SCAN+U can choose the wrong magnetic order, or give one to a crystal that really has none."], "values": {"anisotropy_constant_MJ_per_m3": 0.059, "anisotropy_energy_meV_per_magnetic_atom": 0.033, "easy_axis": "c", "hard_axis": "[110]", "direction_is_clear_of_the_known_error": false, "orbital_moments_μB": {"spins along c": {"Mn": -0.016}, "spins along [1 −1 0]": {"Mn": -0.013}}}, "structure": {"cell": {"a": 3.789, "c": 12.494}, "sites": [["Sr", "4e", 0, 0, 0.3557], ["Mn", "2a", 0, 0, 0], ["O", "4c", 0, 0.5, 0], ["O", "4e", 0, 0, 0.1554]], "relaxed_in": "r²SCAN+U (U = 1.7 eV on Mn)", "starting_structure": "a measured one from the Crystallography Open Database"}, "ground_state": {"method": "r²SCAN+U", "program": "dft", "energy_above_hull_meV_per_atom": 0, "magnetic_order": "antiferromagnetic"}, "notes_on_the_results": {"notes": ["The easiest direction comes out as c. Spins along [1 −1 0] cost 0.0328 meV per magnetic atom more, and along [110], the hardest, 0.0349. The barrier between the first two is K = 0.059 MJ/m³. K is less than semilocal functionals usually miss by in an insulator, so which direction is easier isn't settled. The order has less symmetry than the crystal, and this is for the domain whose spins are reversed by the shortest step along [1 −1 1] and kept by that along [111].", "In meV per magnetic atom, the energy along [1 −1 0] less that along c is made of +0.0187 from spin–orbit coupling in second variation and +0.0141 from the dipolar fields between the atoms (without a sample's shape). Half the change in each element's spin–orbit energy is Sr −0.0041, Mn +0.0237, O +0.0000. That splits what two elements cause together equally between them, and would add up to the first part if second order were exact.", "Orbital moments are means over a site's atoms, projected on orthogonalised (Löwdin) atomic orbitals, in second variation, and positive where parallel to the atom's spin.", "The dipolar part is summed over the spin density of the run without spin–orbit coupling. It leaves out each atom's field on itself, taking an atom to be all the points that lie nearest to it. With touching spheres as the atoms, it would be +0.0155 meV per magnetic atom, in place of +0.0141.", "In its projected form, r²SCAN sees the spin density only along the direction that is being tested, so a tilt of the spins away from that direction has no exchange field.", "The finest k-mesh has 600 points, with a smearing of 0.05 eV. The directions are compared by their free energies at that smearing. The PAW data and the cutoff, of 594 eV, are the defaults of the DFT code."]}, "run_times": {"this_property": ["r²SCAN single point (14 atoms, 75 k-points, spin-polarised): 13 s on 4 vCPUs (Intel Xeon).", "NumPy and SciPy, dipolar sum over the spin density: 7 s on 4 vCPUs (Intel Xeon).", "r²SCAN single point with force-theorem magnetic anisotropy, continued from the converged state (14 atoms, 75 k-points, 600-point k-mesh for the non-self-consistent bands, spin-polarised): 2.4 min on 4 vCPUs (Intel Xeon).", "Together these used 11 vCPU-minutes."]}}